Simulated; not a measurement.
{"formula": "K3Na3HgF8", "space_group": "R-3m", "property": "band gap", "method": {"name": "HSE06, without phonons or spin–orbit coupling, but for the values that name the coupling", "program": "dft"}, "notes": ["The change that spin–orbit coupling makes to the gap is from HSE06 made self-consistent with it.", "Coordinates of k are in the reciprocal axes of the conventional cell."], "values": {"band_gap_eV": 5.13, "gap_type": "direct", "valence_top_at": "Γ", "conduction_bottom_at": "Γ", "least_direct_gap_eV": 5.13, "band_gap_with_spin_orbit_eV": 5.03, "least_direct_gap_with_spin_orbit_eV": 5.03}, "structure": {"cell": {"a": 6.892, "c": 17.953}, "sites": [["K", "9d", 0.5, 0, 0.5], ["Na", "9e", 0.5, 0, 0], ["Hg", "3a", 0, 0, 0], ["F", "6c", 0, 0, 0.2613], ["F", "18h", 0.1628, 0.8372, 0.0688]], "relaxed_in": "r²SCAN", "starting_structure": "a calculated one from the Alexandria database"}, "ground_state": {"method": "r²SCAN", "program": "dft", "energy_above_hull_meV_per_atom": 44, "band_gap_eV": 3.8, "band_gap_with_spin_orbit_eV": 3.69, "magnetic_order": "none"}, "notes_on_the_results": {"notes": ["The valence bands are as high at the zone-boundary point k = (0, 0.5, 1), to within 0.01 eV."], "on_the_method": {"known_error": "In our tests on ten ionic halides to which it gave 4 to 6 eV, HSE06 was 1.1 to 2.6 eV narrower than the measured band gap."}}, "run_times": {"this_property": ["HSE06 single point with band energies (15 atoms, 3×3×3 k-mesh, bands at 3 k-points): 34 s on 16 vCPUs (Intel Xeon).", "HSE06 single point (15 atoms, 16 k-points): 7 s on 16 vCPUs (Intel Xeon).", "HSE06+SOC single point (15 atoms, 16 k-points): 36 s on 16 vCPUs (Intel Xeon).", "Together these used 21 vCPU-minutes."]}}